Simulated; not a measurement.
{"material": "amorphous La₂Si₂O₇", "nominal_atomic_percent": {"La": 18.18, "O": 63.64, "Si": 18.18}, "how_its_cells_were_made": "The learned potential PET-MAD-S 1.6 cooled 6 melts of about 99 atoms (starting temperature 3800 to 4200 K) at 85 to 92 K/ps, with its pressure corrected to DFT's, to 45% of their starting temperature, and then to 300 K in a few ps. VASP, in r²SCAN+rVV10 without spin, then relaxed each glass's atoms and volume at 0 K. Springs kept the hot anions from pairing. So fast a quench leaves more disorder than a real glass has, and the composition may really crystallise or unmix.", "cells": 6, "density": {"method": "The volume that VASP's r²SCAN+rVV10 gave after the learned potential's quench.", "known_error": "It was 4% from the measured density (root mean square) in 45 oxide glasses and dense films.", "g_per_cm3": 4.69}, "thermal_conductivity": {"method": "Calculated by the harmonic theory of Allen and Feldman, in r²SCAN+rVV10 without spin, by our plane-wave PAW DFT code. That relaxed each cell's atoms again at its volume, to 0.003 eV/Å, and found its force constants by perturbation theory, at 500 eV and Γ. They were interpolated to 4×4×4 wavevectors, with the long-ranged forces of the Born charges. A mode's diffusivity sums its couplings to the others by the heat flux, and we gave that sum's delta function a Gaussian's standard deviation of 1.1 to 1.2 meV, which is four spacings of the lower half of the modes. The modes have Bose–Einstein statistics, and the structure is frozen at every temperature. Anharmonicity, the long free paths of sound waves, any electrons' heat and a film's interfaces are left out.", "known_error": "It usually reads low, and it failed its check on films. For about 55 bulk oxide glasses at room temperature, it gave a median 0.8 of the measured value, and 0.65 to 1.1 for eight in ten. About a quarter of those were measured as diffusivities, which we multiplied by our own heat capacities. For 19 oxide and nitride films the median was 0.8 too, but that range was 0.5 to 1.6, and it predicted the changes between one laboratory's films no better than assuming none. In–Zn and In–Ga–Zn oxides read 0.45 to 0.75, and no oxide of Hf or Zr could be checked. Other temperatures are nearly unchecked, and the cold values can be much lower still, as Si₃N₄'s was at 100 K.", "numerical_tests": "In tests on three to fourteen oxide cells each, other k-points, a higher cutoff or HSE06 moved the value at 300 K by under 2%. Twice the atoms moved Al₂O₃'s by 2%, and SiO₂'s by −1 ± 8%. VASP's force constants, with our own sum, agreed within 3% in two cells.", "cautions": ["Some of these results are doubtful; see the notes after them."], "at_300_k_w_per_m_k": 0.617, "its_standard_error_over_the_cells": 0.007, "by_cell_at_300_k_w_per_m_k": {"1": 0.619, "2": 0.649, "3": 0.612, "4": 0.608, "5": 0.595, "6": 0.617}, "thermal_diffusivity_at_300_k_mm2_per_s": 0.304, "by_temperature_w_per_m_k": {"100 K": 0.354, "150 K": 0.458, "200 K": 0.53, "250 K": 0.58, "300 K": 0.617, "400 K": 0.665, "500 K": 0.695, "600 K": 0.713}, "notes_on_the_results": {"cautions": ["In cells 2, 4 and 5, some interpolated modes away from Γ are imaginary, and are left out."]}}, "minimum_thermal_conductivity": {"method": "Cahill and Pohl's formula, for comparison, with the speeds of sound from Voigt's averages of VASP's r²SCAN+rVV10 elastic constants. For those a learned potential proposed how the ions follow a strain.", "known_error": "For about 75 oxides and nitrides, the value at 300 K was a median 1.0 times the measured one, and 0.7 to 1.6 for eight in ten. Such cells' Young's moduli average about a fifth under the measured ones, so the speeds are probably a tenth low.", "longitudinal_and_transverse_speeds_km_per_s": [4.8, 2.44], "at_300_k_w_per_m_k": 0.83, "at_high_temperature_w_per_m_k": 0.91}, "thermodynamics": {"method": "Our harmonic sums over the same r²SCAN+rVV10 modes of our DFT code, at constant volume.", "known_error": "They weren't checked against measurements. They leave out anharmonicity, expansion, the glass transition and the configurational entropy.", "heat_capacity_j_per_g_k": {"100 K": 0.196, "150 K": 0.28, "200 K": 0.344, "250 K": 0.394, "300 K": 0.433, "400 K": 0.489, "500 K": 0.525, "600 K": 0.548}, "vibrational_entropy_at_300_k_j_per_k_and_mole_of_atoms": 19.7, "zero_point_energy_mev_per_atom": 79.0}, "vibrations": {"method": "Our sums over the same harmonic r²SCAN+rVV10 modes and Allen–Feldman diffusivities of our DFT code, with the cells pooled. A participation ratio is 1 where all atoms share a mode's energy equally.", "known_error": "They weren't checked against measurements. In four cells of various glasses, VASP's wavenumbers agreed within about 5 cm⁻¹ (root mean square). So small a cell describes the lowest band poorly, and overstates a localised mode's participation ratio.", "columns": ["per cent of the modes", "their mean diffusivity in mm²/s", "per cent of the conductivity at 300 K", "their mean participation ratio at Γ", "per cent of the infrared intensity at Γ, by the Born charges of every cell"], "by_wavenumber_per_cm": {"0 to 100": [10.7, 0.561, 28.0, 0.21, 1.3], "100 to 200": [19.1, 0.339, 29.1, 0.36, 9.7], "200 to 300": [15.1, 0.247, 15.5, 0.4, 10.6], "300 to 400": [11.2, 0.226, 9.4, 0.31, 7.7], "400 to 500": [11.5, 0.266, 9.8, 0.38, 13.1], "500 to 600": [8.1, 0.23, 5.2, 0.32, 5.4], "600 to 700": [2.8, 0.057, 0.3, 0.12, 2.0], "700 to 800": [2.6, 0.04, 0.2, 0.1, 3.2], "800 to 900": [5.7, 0.073, 0.5, 0.11, 14.2], "900 to 1000": [8.1, 0.159, 1.3, 0.17, 20.7], "1000 to 1100": [4.6, 0.192, 0.7, 0.12, 10.8], "1100 to 1200": [0.6, 0.099, 0.0, 0.05, 1.3]}}, "dielectric_response": {"method": "Perturbation theory in r²SCAN+rVV10 by our DFT code, on a shifted 2×2×2 mesh, with the ions' part from the harmonic modes at Γ. One soft mode can dominate that part in a cell, so these are medians over every cell.", "known_error": "These weren't themselves checked against measurements. In 356 oxide cells both constants were a median 2% above those of a method in VASP, whose static constant erred by about 25% against measured oxides. That one was 1.6 to 1.8 times too high for five of nine films with much La or Zr, and only 0.4 to 0.6 of the four highest measured constants, those of Nb₂O₅, SrTa₂O₆, LaLuO₃ and a bismuth borate.", "electronic_dielectric_constant": 3.29, "static_dielectric_constant": 14.3, "mean_born_charges_e": {"La": 4.03, "O": -2.06, "Si": 3.17}}, "run_times": ["r²SCAN+rVV10 relaxation, perturbation theory with a field and Allen–Feldman sums in our DFT code, 6 runs (99 atoms): 500 to 574 s each on 16 vCPUs (AMD EPYC)."]}